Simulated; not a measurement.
{"formula": "ZrOTe", "space_group": "P4/nmm", "property": "Seebeck coefficient against doping and temperature", "of": {"carriers": "electrons"}, "method": {"name": "Boltzmann equation at a constant relaxation time, on HSE06's bands with spin–orbit coupling, as our own script fitted them to its levels and r²SCAN's", "program": "The DFT code and BoltzTraP2 26.3.1", "known_error": "In our tests on 16 doped crystals with gaps under 1 eV in r²SCAN, it missed 66 measured coefficients by 20 μV/K in the median, and nine in ten by under 70. Our checks add no k-points between the lines that a note describes, so a value can occasionally be off by several times what they show, above all where many bands cross near an edge, as in a supercell."}, "notes": ["Each mass is that of one parabolic band with as many electrons and the same conductivity or Seebeck coefficient. Those are of the electrons alone, and count the undoped crystal's own among them.", "The values without an axis are for grains of all orientations side by side.", "While one sign of carrier conducts, the coefficient depends on how the relaxation time changes with energy, and not on its length. The second set of values has scattering in proportion to the density of states, which in doped crystals missed measurements by more, nearly always falling short, and sometimes had the wrong sign.", "Doping only moves the Fermi level in the static crystal's bands, which is crude at 10²¹ per cm³. Phonon drag and polarons are left out, and whether the crystal can be so doped or so heated isn't calculated.", "The remaining notes are on the crystal's structure and ground state.", "With spin–orbit coupling a gap in r²SCAN+rVV10 is usually too narrow, so it needn't be nearer the real one than the gap without."], "caution": "Some of these results are doubtful; see the notes after them.", "values": {"net_doping_per_cm3": [1e+18, 1e+19, 1e+20, 1e+21], "seebeck_coefficient_microvolt_per_K": {"300 K": [-639, -441, -248, -94], "600 K": [-738, -540, -344, -164], "900 K": [-433, -591, -399, -210]}, "seebeck_coefficient_with_scattering_by_density_of_states_microvolt_per_K": {"300 K": [-580, -383, -192, -45], "600 K": [-672, -476, -280, -110], "900 K": [308, -493, -340, -160]}, "seebeck_coefficient_by_axis_microvolt_per_K": {"a": {"300 K": [-640, -442, -250, -98], "600 K": [-742, -544, -348, -169], "900 K": [-426, -595, -404, -215]}, "c": {"300 K": [-633, -436, -242, -74], "600 K": [-717, -518, -322, -138], "900 K": [-478, -564, -371, -182]}}, "conductivity_over_relaxation_time_1e18_per_ohm_m_s": {"300 K": [0.025, 0.25, 2.5, 21], "600 K": [0.021, 0.21, 2.1, 19], "900 K": [0.027, 0.19, 1.9, 18]}, "conductivity_over_relaxation_time_by_axis_1e18_per_ohm_m_s": {"a": {"300 K": [0.031, 0.31, 3.0, 27], "600 K": [0.027, 0.27, 2.6, 25], "900 K": [0.035, 0.24, 2.4, 23]}, "c": {"300 K": [0.014, 0.14, 1.3, 11], "600 K": [0.011, 0.1, 1.0, 8.6], "900 K": [0.011, 0.083, 0.81, 7.2]}}, "undoped_seebeck_coefficient_microvolt_per_K": {"600 K": 403, "900 K": 310}, "undoped_seebeck_coefficient_with_scattering_by_density_of_states_microvolt_per_K": {"600 K": 833, "900 K": 558}, "undoped_seebeck_coefficient_by_axis_microvolt_per_K": {"a": {"600 K": 427, "900 K": 322}, "c": {"600 K": 233, "900 K": 226}}, "undoped_conductivity_over_relaxation_time_1e18_per_ohm_m_s": {"600 K": 0.00043, "900 K": 0.025}, "undoped_conductivity_over_relaxation_time_by_axis_1e18_per_ohm_m_s": {"a": {"600 K": 0.00057, "900 K": 0.033}, "c": {"600 K": 0.00016, "900 K": 0.0091}}, "undoped_carriers_of_each_sign_per_cm3": {"600 K": 5600000000000000.0, "900 K": 3.5e+17}, "fermi_level_above_the_conduction_band_bottom_eV": {"300 K": [-0.13, -0.07, 0.0, 0.1], "600 K": [-0.32, -0.2, -0.07, 0.07], "900 K": [-0.52, -0.35, -0.17, 0.03]}, "conductivity_mass_in_electron_masses": {"300 K": [1.1, 1.1, 1.1, 1.3], "600 K": [1.3, 1.3, 1.3, 1.5], "900 K": [1.5, 1.5, 1.5, 1.6]}, "seebeck_mass_in_electron_masses": {"300 K": [3.1, 3.1, 3.1, 3.3], "600 K": [3.3, 3.3, 3.3, 3.5], "900 K": [3.4, 3.4, 3.4, 3.5]}, "highest_power_factor_over_relaxation_time_1e10_W_per_m_K2_s": {"300 K": 20, "600 K": 52, "900 K": 78}, "doping_at_that_power_factor_per_cm3": {"300 K": 5e+20, "600 K": 1e+21, "900 K": 1e+21}, "seebeck_coefficient_at_that_power_factor_microvolt_per_K": {"300 K": -134, "600 K": -164, "900 K": -210}, "gap_of_these_bands_eV": 1.04}, "structure": {"origin_choice": 2, "cell": {"a": 3.646, "c": 8.987}, "sites": [["Zr", "2c", 0.25, 0.25, 0.1334], ["O", "2a", 0.75, 0.25, 0], ["Te", "2c", 0.25, 0.25, 0.6818]], "relaxed_in": "r²SCAN+rVV10", "starting_structure": "a calculated one from the Alexandria database"}, "ground_state": {"method": "r²SCAN+rVV10", "program": "dft", "energy_above_hull_meV_per_atom": 21, "magnetic_order": "none"}, "notes_on_the_results": {"notes": ["The bands are r²SCAN's, corrected by a fit to HSE06's own levels at 43 k-points. Near the edges the fit misses a point that is left out of it by about 4 meV, on average.", "The bands have a gap of 1.04 eV, against a gap of 0.63 eV in r²SCAN with spin–orbit coupling.", "Within 0.3 eV of their bottom, the conduction bands have minima at a point near k = (0.28, 0.28, 0.5) (4 valleys), at Γ (one valley, 0.20 eV higher) and at a point near k = (0.35, 0.35, 0) (4 valleys, 0.24 eV higher). Here k is in the reciprocal axes of the conventional cell. Valleys with a barrier of under 15 meV between them count as one. Where two bands cross, the interpolation can make the crossing look like a valley.", "The sums count the calculated bands' states within 1.2 eV of the band edges, with BoltzTraP2's limit on the Fermi function's argument (fd._FD_XMAX) set to 60. For the second set, our script finds the mean squared velocity at each energy in bins of 0.005 meV, on up to eight randomly shifted k-meshes.", "BoltzTraP2 interpolated the bands from 529 k-points that symmetry leaves distinct, and misses further points near the edges by about 1 meV. The crystal's lattice planes lie up to 9.0 Å apart, so each k-point near a band edge was put on a line of 12 across the zone, at right angles to those planes. As a check, the sums were repeated with lines of half as many, and with a Fourier series that is smoother from one line to the next, each time with other random shifts. That changes the given tables of Seebeck coefficients and conductivities by 1% or less, with a coefficient's size taken as at least 86 μV/K and at most 500.", "The undoped crystal's own electrons and holes change the coefficient by 10 μV/K or more up to 10¹⁸ per cm³ at 900 K, and the second set's often at heavier doping and lower temperature too. Those values hang on the gap, and on giving electrons and holes the same relaxation time.", "The undoped values hang on the gap, and the coefficient above all on the assumption that electrons and holes have the same relaxation time. At 600 K they hold only for a perfect crystal, since a real one's defects can outnumber so few carriers. At 300 K so few carriers cross the gap that they aren't given.", "The highest power factor is sought among the dopings of 10¹⁷ to 10²¹ per cm³ that give the coefficient the carriers' own sign, and leave the Fermi level within 0.5 eV of the gap. At 600 and 900 K it is still rising at one of those limits.", "The remaining notes are on the crystal's structure and ground state.", "At its size, the gap in r²SCAN+rVV10 is typically 20 to 40% too narrow, by our tests, and can be under half the real one."]}, "run_times": {"this_property": ["r²SCAN single point, 2 runs (6 atoms): 6 s (100 k-points) and 6 s (294 k-points) on 4 vCPUs (AMD EPYC).", "r²SCAN single point with band energies, 2 runs (6 atoms, 196 k-points): 7 s (bands at 17 k-points) and 11 s (bands at 123 k-points) on 4 vCPUs (AMD EPYC).", "r²SCAN+SOC single point with band energies, 3 runs (6 atoms, 144 k-points): from 8 s (bands at 40 k-points) to 15 s (bands at 152 k-points) on 16 vCPUs (AMD EPYC), summing to 33 s.", "r²SCAN+SOC single point with band energies (6 atoms, 144 k-points, bands at 12 k-points): 13 s on 4 vCPUs (Intel Xeon Platinum 8488C).", "Gaussian-process model of a hybrid's correction to the bands, 3 runs: 2 s each on 4 vCPUs (AMD EPYC), summing to 6 s.", "HSE06+SOC single point with band energies, 2 runs (6 atoms, 75 k-points, light settings): 42 s (bands at 13 k-points) and 46 s (bands at 18 k-points) on 16 vCPUs (AMD EPYC).", "r²SCAN+SOC single point with band energies, 2 runs (6 atoms, 144 k-points, bands at 161 k-points): 19 to 22 s each on 16 vCPUs (Intel Xeon).", "BoltzTraP2, band interpolation and Boltzmann transport, 3 runs (6 atoms, 9 bands): from 11 s (529 irreducible k-points) to 15 s (338 irreducible k-points) on 4 vCPUs (AMD EPYC), summing to 37 s.", "BoltzTraP2, band interpolation and search for valleys (6 atoms, 9 bands, 213 irreducible k-points): 4 s on 4 vCPUs (AMD EPYC).", "Together these used 49 vCPU-minutes."]}}